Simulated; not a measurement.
{"formula": "CuInS2", "space_group": "P-4m2", "property": "a calculation that gave no result", "of": {"calculation": "a search for hops corrected by DFT", "settings": {"ion": "Cu", "by": "interstitial", "directions": 3}}, "method": {"name": "a search for hops corrected by DFT, for the crystal as relaxed in r²SCAN", "program": "UPET 0.3.1, and the DFT code"}, "notes": ["The remaining notes are on the crystal's structure and ground state.", "r²SCAN puts Cu's and Ag's filled d levels too high, so such a compound's gap is typically 0.6 to 1.1 eV too narrow, and can close."], "structure": {"cell": {"a": 3.932, "c": 5.49}, "sites": [["Cu", "1a", 0, 0, 0], ["In", "1c", 0.5, 0.5, 0.5], ["S", "2g", 0, 0.5, 0.2222]], "relaxed_in": "r²SCAN", "starting_structure": "a calculated one from the Open Quantum Materials Database"}, "ground_state": {"method": "r²SCAN", "program": "dft", "energy_above_hull_meV_per_atom": 0, "magnetic_order": "none"}, "notes_on_the_results": {"notes": ["No barrier is given for interstitial Cu in all three directions, since one candidate hop's saddle wasn't reached or wasn't sought, and the learned potential's rough energy halfway along it leaves open that this hop gives a lower path. The search ran in the learned potential PET-MAD, in a supercell of 64 atoms that repeats every 11.1 Å, with the crystal's lattice held. The interstitial is made by adding Cu⁺, against a uniform background charge. As the potential relaxes it, without DFT, the interstitial can rest in several forms. Form A is a pair of Cu atoms 2.42 Å apart that share one Cu site. Form B, which is 0.03 eV higher, is at (0.00, 0.00, 0.50), with 4 S at 2.48 Å and 4 In at 2.91 Å. Form C, which is 0.21 eV higher, is at (0.50, 0.50, 0.00), with 4 S at 2.36 Å and 2 In at 2.98 Å. Form D, which is 0.26 eV higher, is at (0.43, 0.25, 0.09), with 3 S at 2.20 to 2.51 Å and 1 In at 2.77 Å. In r²SCAN, with the potential's correction for the cell's size, form A is the lowest, and form B is 0.11 eV higher and form D is 0.23 eV higher. Energies are counted from the interstitial's lowest form, and the potential's values, with the same correction for the cell's size, are in brackets. Those, and the lengths of the hops, come from structures that the potential relaxed and DFT didn't. The interstitial's hops calculated in r²SCAN are one from form A to form B, in which 2 atoms move together, by 1.52 and 1.20 Å, with its saddle at 0.21 eV (0.18); one from form A to form D, in which 2 atoms move together, by 2.07 and 1.20 Å, at 0.26 eV (0.29). For the form that is 0.11 eV higher, the form that is 0.23 eV higher and the saddle at 0.21 eV, DFT's energy is that of a structure which the potential relaxed and DFT didn't. The potential's own energies, on structures that it relaxed and DFT didn't, give 0.29 eV. Taken as they stand, DFT's give a path in all three directions at 0.26 eV, which includes +0.02 eV for the cell's size, from structures that the potential relaxed and DFT didn't. That figure fails a check, so it may be far off, and doesn't count as a value. As the potential relaxes it, form D has equivalent places 0.6 Å apart, which the search counts as one. No saddle was sought for the step between them, so if the path needs that step, the barrier may be higher. In the supercell the potential has 0.16 eV for the saddle that limits its own easiest path, and on the same structures, with no atom moved, a second potential, PET-OMat, has 0.16 eV."]}, "run_times": {"this_calculation": ["The learned potential PET-MAD, relaxations and nudged elastic bands for an interstitial's hops (65 atoms, at least 8 paths, minima and saddles relaxed again with 321 atoms): 14 min on 16 vCPUs (AMD EPYC).", "The learned potential PET-MAD, finite-difference Hessian to precondition DFT's steps, 5 runs (65 atoms): 33 to 51 s each on 4 vCPUs (AMD EPYC), summing to 3.6 min.", "r²SCAN single point, 3 runs (65 atoms, 9 k-points, charged cell): 39 to 54 s each on 4 vCPUs (AMD EPYC), summing to 2.2 min.", "r²SCAN single point, 4 runs (65 atoms, 9 k-points, charged cell): 28 to 68 s each on 16 vCPUs, summing to 2.7 min.", "Together these used 4.8 vCPU-hours."]}}